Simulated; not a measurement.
{"property": "adsorption energy", "adsorbate": "NEt3", "adsorbate_name": "triethylamine", "adsorbate_formula": "C6H15N", "surface": "bare β-Mo₂N(001)", "definition": "The energy of the slab with one adsorbate, less those of the relaxed clean slab and the free adsorbate, so that a negative one means binding. It has no zero-point, thermal or spin–orbit term.", "method": "Plane-wave PAW DFT, with a dipole correction and Gaussian smearing of 0.2 eV, extrapolated to none. r²SCAN+rVV10 relaxed the slabs at a cutoff of 570 eV with a shifted 2×2 mesh, and their energies are single points with a Γ-centred 3×3 mesh. rev-vdW-DF2 and vdW-DF2 each relaxed the lowest structure and its references again, with no search of its own (so a looser form may be lower in it) and with the slab scaled to its own lattice, at 510 eV (570 for vdW-DF2). The free adsorbate is in a box, at Γ with 0.01 eV of smearing, relaxed from a conformer that the learned potential OrbMol chose. The DFT code's cutoffs are the middle of a smooth edge, and its single points have its search for lower electronic states. The slab's runs have no spin, though r²SCAN+rVV10 would lower the clean one's free energy at this smearing by 0.04 eV by making it magnetic, which is probably an artefact.", "slab": "The slab was cut from the bulk crystal, with 4 atomic layers. The lowest 2 are held at the bulk's places. The best arrangements from annealing with the learned potential PET-MAD-S were at most 0.01 eV lower in DFT. Its cell has 64 Mo and 32 N, and one adsorbate on one side, which is 0.69 per nm².", "search": "The learned potential PET-MAD with D3 and another learned potential proposed poses from 240 starts and 48 further moves. DFT took a few steps in 10 trials, and went on to relax 3. The search was for the whole molecule, and didn't look for its reactions, whose products may lie much lower. Starts were put in contact, so a barrier may lie between the gas and a structure here.", "known_errors": "Against 5 measured energies of small molecules on RuO₂, IrO₂ and TiN, r²SCAN+rVV10 failed our check. It missed them by 0.47 eV on average (41% of their mean), mostly binding too strongly. The other methods' errors in the energies were 31% in rev-vdW-DF2, 17% in vdW-DF2 and 36% in RPBE. Against the RPA on its own structures, on Cu, Ru, Mo and TiN, r²SCAN+rVV10 bound molecules more strongly by 0.42 eV on average (44%, in 38 cases), and atoms and radicals by 0.45 eV (12%, in 17). rev-vdW-DF2 did so by 21% and 13%. In 70 random cases, two searches that were at least as thorough as this one differed by over 0.05 eV in five (by up to 1.2 eV, or about 50%), and in a sixth only one of them found a minimum with the molecule whole. So a lower structure is missed in a few per cent or more. In 25 cases, 1.3 to 2 times the area moved the energy by 0.02 eV on average (1%), and 0.19 at most. On ten metallic faces two more held layers moved CO's and O's energies by 0.06 eV on average (2%), and by 0.13 at most.", "notes": ["The energies here count from a higher, metastable form."], "adsorption_energy_eV": {"r²SCAN+rVV10": -1.53, "rev-vdW-DF2": -1.29, "vdW-DF2": -0.93}, "agreement": "The 3 functionals agree on the sign. They span 0.60 eV, or 39% of r²SCAN+rVV10's value.", "log10_of_the_desorption_rate_per_s": {"about": "Only an estimate, which takes the binding energy for the barrier. Its prefactor of 1e16 per second is assumed, and could be off by two or three powers of ten. Each 0.1 eV of error in the energy is about another, and r²SCAN+rVV10 mostly binds too strongly, so the true rate is probably higher, and may lie outside the range. A reaction may come first.", "150 °C": {"r²SCAN+rVV10": -2, "range_over_the_functionals": [-2, 5]}, "300 °C": {"r²SCAN+rVV10": 3, "range_over_the_functionals": [3, 8]}}, "in_r²SCAN+rVV10": {"geometry": {"about": "A bond here is a distance within 0.4 Å of the sum of two covalent radii, or 0.3 Å with H.", "binding": "Its N is bonded to 1 Mo of the surface.", "bonds_to_the_surface": {"adsorbate N (which had bonds to 3 C) to surface Mo (which had 3 N among its neighbours)": {"ang": [2.42], "bond_index_ICOBI": [0.32]}}, "height_of_its_lowest_N_over_the_outermost_Mo_and_N_ang": 2.33, "its_most_changed_bonds_free_and_adsorbed_ang": {"C–N": [[1.462, 1.501], [1.461, 1.5], [1.461, 1.49]], "C–H": [[1.091, 1.113], [1.107, 1.097], [1.106, 1.097], [1.091, 1.098]]}, "angles_free_and_adsorbed_deg": {"at its bonded N": [[111.1, 111.1, 111.1], [106.5, 108.2, 110.6]]}, "largest_move_in_the_slab_but_for_H_ang": {"N": 0.08}, "shortest_distance_to_its_periodic_images_ang": 6.63}, "parts_of_the_energy_eV": {"straining_the_slab": 0.14, "straining_the_adsorbate": 0.38, "joining_the_two_in_those_shapes": -2.05}, "rVV10's_term_within_the_whole_eV": -0.72, "bader_charges_e": {"net_on_the_adsorbate's_atoms": -0.06, "at_its_closest_bonds_before_and_after": {"adsorbate N (which had bonds to 3 C)": [-1.02, -1.01], "surface Mo (which had 3 N among its neighbours)": [0.94, 1.04]}}, "dipole_of_the_free_adsorbate_debye": 0.47, "work_function_clean_and_covered_eV": [3.79, 2.9], "d_band_centre_of_the_clean_site_from_the_fermi_level_eV": {"Mo": -0.35}, "other_relaxed_structures": [{"binding": "Its N is bonded to 1 Mo of the surface.", "closest_bonds": ["adsorbate N (which had bonds to 3 C) to surface Mo (which had 3 N among its neighbours), 2.46 Å"], "energy_from_the_same_zero_eV": -1.43}], "structure": {"about": "In Å, from the slab's nearest atom, with z along the outward normal.", "cell_ang": [[12.014, 0.0, 0.0], [0.0, 12.014, 0.0], [0.0, 0.0, 27.0]], "adsorbate": ["C -4.29 1.80 3.26", "C -4.18 0.29 3.16", "N -2.92 -0.24 2.56", "C -1.77 0.45 3.20", "C -0.39 -0.09 2.85", "C -2.89 -1.71 2.85", "C -2.58 -2.14 4.28", "H -3.64 2.23 4.01", "H -5.32 2.06 3.52", "H -4.08 2.27 2.29", "H -4.29 -0.12 4.17", "H -5.00 -0.11 2.56", "H -1.91 0.40 4.29", "H -1.82 1.50 2.92", "H -0.38 -1.14 2.55", "H 0.29 0.00 3.70", "H 0.10 0.54 2.08", "H -2.14 -2.16 2.17", "H -3.87 -2.09 2.55", "H -2.67 -3.23 4.32", "H -3.27 -1.73 5.01", "H -1.56 -1.89 4.58"], "nearest_atoms_of_the_slab": ["Mo 0.00 0.00 0.00", "Mo -2.99 -0.02 0.15", "N -4.54 -1.51 0.30", "Mo -3.02 -3.02 -0.02", "N -1.51 1.54 0.32", "Mo -3.00 3.03 -0.02", "Mo -6.04 -0.01 -0.03", "N 1.51 -1.52 0.37", "N -4.53 4.51 0.38", "Mo -6.01 3.00 0.07", "N -1.51 -4.52 0.38", "Mo 0.01 -3.03 0.07", "Mo 0.02 3.04 0.08", "Mo -6.05 -3.04 0.08", "Mo 3.02 -0.01 0.08", "N -7.51 1.51 0.39"]}}, "as_the_other_functionals_relaxed_it": {"rev-vdW-DF2": {"lattice_longer_by_percent": 0.3, "binding": "Its N is bonded to 1 Mo of the surface; 1 of its H is bonded to 1 Mo of the surface.", "bond_from_its_N_to_Mo_ang": 2.43}, "vdW-DF2": {"lattice_longer_by_percent": 2.9, "binding": "Its N is near enough to the surface's Mo for a long or partial bond.", "distance_from_its_N_to_Mo_ang": 2.66}}, "orbital_levels_from_the_vacuum_eV": {"about": "An empty level within 1.2 eV of the vacuum is left out.", "r²SCAN+rVV10": {"free_adsorbate": {"highest_filled": -5.05}}}, "runs_below": "They are those on the slab with its adsorbate, and any that ran out of memory. The references' had like inputs, and are left out with their warnings. The first steps were stopped after six on purpose, which the DFT code can call a failure.", "run_times": ["relaxations with a learned potential, and not DFT (118 atoms): 43 s on one shared H100.", "search for poses with the learned potential PET-MAD-S 1.6.0 and D3 (118 atoms): 1,209 s on 16 vCPUs (AMD EPYC).", "r²SCAN+rVV10 first steps from several poses in the DFT code, 3 runs (118 atoms): 1,086 to 3,361 s each on 8 vCPUs (AMD EPYC, Intel Xeon).", "r²SCAN+rVV10 relaxation, 3 runs (118 atoms): 628 to 955 s each on 8 vCPUs (AMD EPYC).", "r²SCAN+rVV10 single point, 2 runs (118 atoms): 325 to 1,519 s each on 16 vCPUs (AMD EPYC, Intel Xeon).", "rev-vdW-DF2 relaxation (118 atoms): 908 s on 8 vCPUs (AMD EPYC).", "rev-vdW-DF2 single point (118 atoms): 281 s on 16 vCPUs (Intel Xeon).", "vdW-DF2 relaxation (118 atoms): 2,392 s on 8 vCPUs (Intel Xeon).", "vdW-DF2 single point (118 atoms): 146 s on 16 vCPUs (AMD EPYC)."]}